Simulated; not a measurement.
{"material": "amorphous SiO₂/largely crystalline HfO₂ with an oxide layer of 50% In and 50% Sn", "family": "dipole layers between amorphous silica and largely crystalline hafnia", "design": {"dopant": "Sn", "codopant": "In", "share": 50}, "added_cations_1e14_per_cm2": {"In": 3.63, "Sn": 3.63}, "method": "Learned potentials made this structure. NEP89 quenched the two films, and PET-MAD relaxed them, and then, with every mass set to 25 u, melted the middle of the stack at 5000 K, held it at 3200 K for 4.5 ps, cooled it to 1400 K in 9 ps and then to 100 K, and relaxed it. r²SCAN at 500 eV (PAW, Γ point, dipole correction) then relaxed it for up to 12 steps, towards 0.12 eV/Å. Atoms tagged 0 stayed where the potentials put them, and those tagged 2 moved as one body. The undoped stacks' and crystalline oxides' values were calculated beforehand in the DFT code, with the same PAW files. A threshold shift is the vacuum step of a blank, which is the same stack with a layer of HfO₂, less this stack's.", "check_against_measurements": "This method missed its check: for six elements, differences between mean shifts were 0.32 V off, where 0.25 was allowed and predicting no change gives 0.44. That supports a large change's direction, and not its size. The other quantities are unchecked. No measured shift was compared for In. No measured shift was compared for Sn.", "limits": "There is no silicon channel, gate metal or fixed charge, and the layer was put at the interface by hand. The potentials have no explicit long-range electrostatics. PET-MAD's energies favour large dipoles more than r²SCAN's do, so it probably exaggerates differences between layers. The slab's free faces can set its gap. The melt's height is fixed by an assumed volume for each oxide, which the added thickness mostly repeats.", "note": "This is one small glass. Its step scatters from glass to glass by 0.6 to 1.2 V, depending on the layer, so only the mean of many is a prediction. A state's shares are as the DFT code divides it among the atoms, and another division would give other shares.", "zero_of_the_shifts": "The blank only adds HfO₂ to HfO₂, which should shift nothing, yet its vacuum step lies 0.26 ± 0.05 V from that of the stack with no layer, for an unknown cause. So the zero of these shifts is unsure by about that much, and those from the blank were mostly more negative than the measured ones. This layer's mean shift is negative from the blank and positive from the stack with no layer, so the calculation doesn't show which way it moves a threshold.", "threshold_shift_of_all_cells_V": {"mean": -0.106, "standard_error": 0.069, "cells": 125, "mean_from_the_stack_with_no_layer": 0.149}, "r2SCAN": {"vacuum_step_hafnia_less_silica_eV": -1.002, "slab_gap_eV": 3.034, "highest_filled_state_shares": {"O": 0.95, "Si": 0.0, "Hf": 0.05, "Sn": 0.0, "In": 0.0}, "lowest_empty_state_shares": {"O": 0.59, "Si": 0.05, "Hf": 0.04, "Sn": 0.28, "In": 0.05}, "threshold_shift_V": -0.274, "largest_force_left_eV_per_angstrom": 0.073, "dopants": {"In": {"effective_coordination_number": 4.45, "oxygen_bond_angstrom": 2.112, "share_of_its_oxygens_on_Si": 0.19, "share_of_its_oxygens_on_Hf": 0.88}, "Sn": {"effective_coordination_number": 4.85, "oxygen_bond_angstrom": 2.015, "share_of_its_oxygens_on_Si": 0.47, "share_of_its_oxygens_on_Hf": 0.53}}, "Si_O_Si_bridges": 40, "oxygens_on_one_Si": 16, "O_O_bonds": 0}, "structure_from_the_learned_potentials": {"cell_angstrom": [10.5, 10.5, 29.0], "elements": "O O O O O O Si O Si Si Si O O O O O Si Si Si O O O O O O Si Si Si O O O Si O O O O Si O O O O Si O O O O Si Si O O Si Si O O Si O O O O O Si Si Si Si O O O Si O O O Si O O Hf O O Hf Hf Hf O O O Hf O O O O Hf O O O Hf O O Hf O O O O Hf O Hf O O Hf O O O O O O Hf Hf Hf O Hf Hf O O O Hf Hf O Hf O O O Hf O Hf O O O O O O O O Hf Hf O O Hf O O Sn O In O Sn O Sn Sn O O In O O O In O O O In O", "tags": "0100011001001011101011011001110111101000011011110111000011000001101010102222111211211221221221212221112212222111221111111222111212112121212222111111111111111111111111", "positions_angstrom": [[2.609, 7.785, 8.224], [6.662, 5.08, 11.745], [5.663, 5.964, 8.441], [4.306, 8.141, 6.275], [8.296, 1.01, 6.112], [9.666, 6.893, 11.605], [9.276, 2.617, 11.073], [8.242, 5.737, 7.436], [5.286, 4.387, 8.374], [4.639, 2.597, 13.031], [10.488, 8.053, 6.389], [6.395, 3.799, 7.365], [2.653, 0.098, 11.286], [2.153, 3.563, 5.655], [5.41, 3.771, 9.845], [1.12, 9.92, 9.256], [3.057, 1.52, 10.676], [8.825, 5.439, 5.949], [1.303, 8.342, 8.972], [3.838, 4.085, 7.712], [4.342, 1.321, 9.704], [6.212, 10.184, 13.11], [0.274, 1.742, 5.945], [7.825, 2.949, 10.418], [0.606, 9.591, 15.74], [6.728, 1.001, 6.442], [0.624, 3.317, 6.19], [6.792, 9.361, 16.875], [7.889, 6.948, 9.633], [9.82, 1.118, 10.695], [6.477, 1.127, 8.07], [5.53, 0.387, 9.167], [3.39, 2.448, 12.008], [9.495, 8.724, 13.889], [7.949, 5.92, 14.321], [6.797, 8.0, 7.459], [1.071, 3.648, 9.332], [1.538, 8.068, 5.871], [9.853, 0.628, 8.14], [2.889, 5.972, 6.2], [6.051, 10.086, 6.018], [5.505, 0.029, 14.508], [1.975, 2.352, 9.757], [4.785, 4.361, 5.296], [6.385, 10.331, 10.434], [1.761, 5.06, 9.809], [6.169, 9.356, 11.722], [10.108, 10.482, 9.589], [9.567, 6.902, 5.651], [10.276, 3.662, 10.318], [0.262, 9.728, 14.151], [8.598, 7.845, 10.757], [9.976, 4.324, 5.62], [4.895, 9.647, 8.34], [7.15, 6.618, 8.253], [6.222, 2.207, 5.458], [4.74, 6.479, 14.861], [1.494, 7.834, 10.521], [7.487, 4.775, 5.186], [0.604, 3.731, 7.744], [3.409, 4.463, 6.178], [5.507, 8.925, 7.021], [6.265, 3.812, 5.744], [6.505, 3.65, 11.046], [5.978, 2.565, 12.152], [0.049, 7.833, 8.041], [4.758, 1.474, 14.235], [2.859, 7.511, 6.64], [9.289, 9.161, 10.094], [9.984, 9.557, 6.04], [9.21, 2.96, 12.632], [9.77, 0.587, 6.533], [8.779, 3.637, 21.8], [1.786, 8.888, 21.807], [7.029, 10.301, 22.285], [3.529, 1.242, 23.814], [7.804, 2.458, 18.747], [3.831, 0.694, 18.126], [1.783, 5.584, 19.55], [5.281, 2.389, 23.388], [8.594, 5.183, 17.864], [4.353, 2.045, 19.42], [3.534, 8.933, 23.765], [7.516, 1.657, 16.958], [0.796, 5.636, 13.341], [1.782, 6.166, 21.997], [7.032, 6.492, 23.809], [1.813, 0.572, 18.651], [7.03, 5.051, 22.284], [1.781, 3.638, 21.802], [9.492, 1.363, 16.392], [5.284, 3.635, 21.801], [3.53, 10.301, 22.288], [7.337, 7.659, 19.342], [8.78, 8.886, 21.803], [4.26, 7.928, 16.432], [0.032, 6.492, 23.811], [5.279, 0.914, 21.999], [7.031, 1.243, 23.81], [5.445, 1.718, 17.004], [9.564, 6.771, 13.83], [10.235, 6.653, 15.751], [8.78, 2.389, 23.385], [3.532, 3.684, 23.759], [2.506, 7.277, 15.551], [1.783, 7.637, 23.389], [1.781, 0.916, 21.999], [0.03, 1.244, 23.812], [3.533, 6.49, 23.81], [2.84, 1.793, 16.718], [10.468, 8.416, 18.489], [10.445, 5.14, 20.218], [0.031, 10.302, 22.288], [3.531, 5.051, 22.283], [0.994, 7.987, 16.794], [10.45, 0.758, 13.768], [5.203, 3.756, 19.614], [2.861, 5.753, 14.355], [5.436, 4.446, 17.71], [10.396, 10.126, 20.253], [5.405, 9.664, 17.787], [5.282, 7.638, 23.385], [1.781, 2.388, 23.387], [0.03, 8.934, 23.763], [1.665, 9.272, 19.596], [0.044, 3.411, 18.247], [6.959, 10.03, 20.177], [8.781, 0.913, 21.997], [8.729, 9.144, 19.554], [5.279, 8.886, 21.8], [5.458, 8.661, 19.705], [4.864, 7.199, 18.345], [5.282, 6.163, 21.995], [1.262, 5.923, 17.678], [7.028, 8.934, 23.76], [7.422, 8.314, 11.779], [7.031, 3.685, 23.761], [3.724, 9.857, 19.979], [0.028, 3.685, 23.758], [0.031, 5.053, 22.284], [8.782, 7.638, 23.388], [8.782, 6.165, 21.997], [2.734, 8.869, 17.544], [8.851, 3.94, 19.532], [0.112, 3.62, 15.325], [4.764, 8.575, 11.656], [9.399, 2.287, 14.491], [8.029, 9.965, 17.718], [0.826, 1.711, 17.221], [1.502, 9.039, 13.335], [10.299, 4.872, 16.787], [4.486, 9.462, 15.131], [2.823, 8.738, 11.937], [1.167, 6.028, 11.416], [6.784, 10.446, 15.611], [3.597, 4.837, 20.095], [4.282, 3.264, 16.214], [2.728, 4.475, 15.771], [2.271, 7.377, 19.729], [4.533, 4.02, 13.858], [6.129, 5.53, 13.638], [7.602, 2.737, 15.293], [2.902, 6.694, 12.356], [6.604, 7.835, 16.439], [6.727, 6.153, 17.958], [7.012, 4.778, 20.081]]}, "structure_after_r2SCAN": {"cell_angstrom": [10.5, 10.5, 29.0], "elements": "O O O O O O Si O Si Si Si O O O O O Si Si Si O O O O O O Si Si Si O O O Si O O O O Si O O O O Si O O O O Si Si O O Si Si O O Si O O O O O Si Si Si Si O O O Si O O O Si O O Hf O O Hf Hf Hf O O O Hf O O O O Hf O O O Hf O O Hf O O O O Hf O Hf O O Hf O O O O O O Hf Hf Hf O Hf Hf O O O Hf Hf O Hf O O O Hf O Hf O O O O O O O O Hf Hf O O Hf O O Sn O In O Sn O Sn Sn O O In O O O In O O O In O", "tags": "0100011001001011101011011001110111101000011011110111000011000001101010102222111211211221221221212221112212222111221111111222111212112121212222111111111111111111111111", "positions_angstrom": [[2.609, 7.785, 8.224], [6.632, 5.067, 11.734], [5.663, 5.964, 8.441], [4.306, 8.141, 6.275], [8.296, 1.01, 6.112], [9.656, 6.876, 11.553], [9.244, 2.621, 11.03], [8.242, 5.737, 7.436], [5.286, 4.387, 8.374], [4.588, 2.592, 12.966], [10.488, 8.053, 6.389], [6.395, 3.799, 7.365], [2.654, 0.091, 11.288], [2.153, 3.563, 5.655], [5.386, 3.761, 9.835], [1.119, 9.924, 9.257], [3.03, 1.508, 10.64], [8.825, 5.439, 5.949], [1.301, 8.349, 8.961], [3.838, 4.085, 7.712], [4.325, 1.312, 9.682], [6.178, 10.193, 13.025], [0.274, 1.742, 5.945], [7.798, 2.951, 10.368], [0.492, 9.529, 15.629], [6.728, 1.001, 6.442], [0.624, 3.317, 6.19], [6.702, 9.355, 16.756], [7.897, 6.942, 9.618], [9.802, 1.126, 10.676], [6.477, 1.127, 8.07], [5.524, 0.389, 9.156], [3.346, 2.475, 11.938], [9.354, 8.679, 13.802], [7.92, 5.831, 14.286], [6.797, 8.0, 7.459], [1.061, 3.633, 9.325], [1.538, 8.068, 5.871], [9.853, 0.628, 8.14], [2.889, 5.972, 6.2], [6.051, 10.086, 6.018], [5.424, 0.013, 14.402], [1.935, 2.31, 9.716], [4.785, 4.361, 5.296], [6.393, 10.318, 10.399], [1.772, 5.028, 9.815], [6.142, 9.331, 11.666], [10.102, 10.482, 9.588], [9.567, 6.902, 5.651], [10.259, 3.664, 10.298], [0.123, 9.68, 14.053], [8.586, 7.847, 10.739], [9.976, 4.324, 5.62], [4.895, 9.647, 8.34], [7.15, 6.618, 8.253], [6.222, 2.207, 5.458], [4.671, 6.452, 14.807], [1.48, 7.824, 10.496], [7.487, 4.775, 5.186], [0.604, 3.731, 7.744], [3.409, 4.463, 6.178], [5.507, 8.925, 7.021], [6.265, 3.812, 5.744], [6.488, 3.643, 11.026], [5.946, 2.554, 12.118], [0.049, 7.833, 8.041], [4.669, 1.444, 14.132], [2.859, 7.511, 6.64], [9.279, 9.165, 10.09], [9.984, 9.557, 6.04], [9.149, 2.972, 12.584], [9.77, 0.587, 6.533], [8.633, 3.668, 21.651], [1.64, 8.919, 21.658], [6.884, 10.333, 22.136], [3.384, 1.273, 23.665], [7.645, 2.455, 18.652], [3.695, 0.68, 17.966], [1.652, 5.618, 19.458], [5.135, 2.42, 23.239], [8.472, 5.169, 17.717], [4.182, 2.079, 19.237], [3.389, 8.964, 23.616], [7.384, 1.664, 16.862], [0.755, 5.581, 13.276], [1.637, 6.198, 21.848], [6.886, 6.524, 23.66], [1.679, 0.611, 18.516], [6.885, 5.083, 22.134], [1.636, 3.67, 21.653], [9.349, 1.292, 16.274], [5.138, 3.666, 21.652], [3.385, 10.332, 22.139], [7.206, 7.674, 19.21], [8.635, 8.917, 21.654], [4.176, 7.932, 16.336], [-0.113, 6.524, 23.662], [5.134, 0.946, 21.85], [6.886, 1.274, 23.66], [5.319, 1.668, 16.861], [9.493, 6.729, 13.752], [10.185, 6.622, 15.642], [8.634, 2.421, 23.236], [3.387, 3.715, 23.61], [2.43, 7.25, 15.482], [1.638, 7.668, 23.24], [1.636, 0.947, 21.85], [-0.115, 1.275, 23.663], [3.387, 6.522, 23.661], [2.714, 1.76, 16.542], [10.334, 8.43, 18.369], [10.294, 5.171, 20.073], [-0.114, 10.334, 22.138], [3.386, 5.083, 22.134], [0.92, 7.963, 16.722], [10.326, 0.712, 13.667], [5.06, 3.763, 19.483], [2.785, 5.724, 14.304], [5.333, 4.417, 17.572], [10.249, 10.178, 20.106], [5.292, 9.637, 17.637], [5.136, 7.67, 23.236], [1.636, 2.42, 23.238], [-0.115, 8.965, 23.614], [1.523, 9.327, 19.472], [-0.119, 3.382, 18.133], [6.814, 10.042, 20.034], [8.636, 0.944, 21.848], [8.605, 9.149, 19.427], [5.134, 8.918, 21.651], [5.328, 8.678, 19.574], [4.752, 7.184, 18.224], [5.136, 6.195, 21.846], [1.131, 5.899, 17.585], [6.883, 8.966, 23.61], [7.386, 8.282, 11.744], [6.886, 3.717, 23.612], [3.595, 9.887, 19.832], [-0.117, 3.716, 23.609], [-0.115, 5.084, 22.135], [8.636, 7.67, 23.239], [8.636, 6.196, 21.848], [2.645, 8.928, 17.408], [8.72, 3.936, 19.405], [0.026, 3.53, 15.271], [4.727, 8.567, 11.589], [9.282, 2.239, 14.41], [7.904, 9.989, 17.616], [0.702, 1.728, 17.055], [1.343, 8.973, 13.208], [10.194, 4.847, 16.678], [4.393, 9.426, 14.957], [2.795, 8.729, 11.933], [1.153, 6.027, 11.381], [6.689, 10.443, 15.502], [3.471, 4.868, 19.954], [4.17, 3.247, 16.111], [2.595, 4.455, 15.711], [2.123, 7.422, 19.547], [4.465, 3.996, 13.814], [6.08, 5.504, 13.628], [7.495, 2.756, 15.2], [2.875, 6.684, 12.321], [6.528, 7.829, 16.323], [6.615, 6.141, 17.842], [6.878, 4.81, 19.924]]}, "run_times": ["melt and quench of 2 cells with the learned potential PET-MAD, 64 runs (166 atoms): 2,500 to 6,075 s each on 4 vCPUs (AMD EPYC, Intel Xeon).", "r²SCAN relaxation, 127 runs (166 atoms): 131 to 1,155 s each on 16 vCPUs (AMD EPYC, Intel Xeon).", "HSE06 single point, 4 runs (166 atoms): 437 to 1,219 s each on 16 vCPUs (AMD EPYC, Intel Xeon)."]}